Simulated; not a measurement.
{"formula": "LiYMgCl6", "space_group": "P-31c", "property": "orbital make-up of the electronic states", "method": {"name": "r²SCAN, with Löwdin's projections of the states", "program": "our DFT code", "known_error": "In our tests on 61 crystals, our DFT code and VASP agreed within 0.05 eV on a centre and 1 point on a share nine times in ten, but another choice of orbitals often changes a share by 10 to 60% of itself, and typically moves a centre by 0.1 eV, or by 0.3 for an early metal's d and 0.7 for a metal's p."}, "notes": ["Our DFT code projects the states on free atoms' orbitals, made orthogonal by Löwdin's method, and our own script averages over energy, so counts and shares are approximate.", "A shell's centre is the mean energy of the middle 80% of its filled states, over all its element's atoms, and its marks are the means around their 10% and 90% points. Its count includes its share of the bonds, so a formally empty shell has one too.", "Energies are from the valence-band top, and states are counted down to −17 eV. A shell may have gaps between its marks, so its centre is a mean and needn't be a level. Weight in a distant band can pull a mark far out, and the centre too.", "The shares of the highest filled and the lowest empty state are means over any states that are degenerate with them. Those within 0.3 eV can differ, since a flatter band nearby can outweigh that state.", "The rest of the states lies in shells that aren't named, such as most elements' outer s, or in no orbital, as between the atoms. Most metals' empty p shells aren't projected on, so their neighbours' counts and shares take in part of that weight.", "The d shell of Y is wide enough to take in part of the neighbours' states, so its weight in the filled states can be too high.", "The remaining notes are on the crystal's structure and ground state.", "The gap of a halide in r²SCAN is typically 25 to 35% too narrow, by our tests."], "structure": {"cell": {"a": 6.502, "c": 11.702}, "sites": [["Li", "2b", 0, 0, 0], ["Y", "2c", "1/3", "2/3", 0.25], ["Mg", "2d", "2/3", "1/3", 0.25], ["Cl", "12i", 0.0156, 0.35, 0.6274]], "relaxed_in": "r²SCAN", "starting_structure": "a calculated one from the Alexandria database"}, "values": {"filled_shells": {"Y 4d": {"electrons_per_atom": 1.6, "centre_eV": null, "lower_mark_eV": null, "upper_mark_eV": -0.9}, "Cl 3p": {"electrons_per_atom": 5.6, "centre_eV": -1.42, "lower_mark_eV": -2.7, "upper_mark_eV": -0.4}}, "shares_within_0.3_eV_of_the_valence_band_top_percent": {"Cl 3p": 98, "Y 4d": 1, "the rest": 1}, "shares_within_0.3_eV_of_the_conduction_band_bottom_percent": {"Y 4d": 82, "Cl 3p": 9, "the rest": 9}, "shares_of_the_highest_filled_state_percent": {"Cl 3p": 100}, "shares_of_the_lowest_empty_state_percent": {"Y 4d": 81, "Cl 3p": 7, "the rest": 12}}, "ground_state": {"method": "r²SCAN", "program": "our DFT code", "energy_above_hull_meV_per_atom": 20, "magnetic_order": "none"}, "notes_on_the_results": {"notes": ["Part of Y 4d lies far down, among the s bands, which pull its lower mark down to −13.6 eV, and can pull its centre too, which comes out at −3.60 eV, so neither is given as a value."]}, "run_times": {"this_property": ["Our DFT code, r²SCAN single point with density of states (18 atoms, 75 k-points, 500-point k-mesh for the density of states): 18 s on 16 vCPUs (Intel Xeon)."]}}